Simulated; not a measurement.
{"formula": "Zn3ScAlO6", "space_group": "R3m", "property": "infrared spectrum", "method": {"name": "r²SCAN, from the harmonic vibrations at Γ and the Born charges", "program": "dft", "known_error": "In our tests of r²SCAN on 200 measured infrared and Raman lines of 41 crystals, half of the frequencies were within 1.6% and nine in ten within 7%, soft ones worst, but no intensity was compared with a measurement."}, "notes": ["By symmetry, the optical modes are 10A1 + 10E, seen in both Raman and infrared spectra.", "Only a few kinds of bond are examined in naming a mode's motion, so it may also stretch others.", "The lines are at their harmonic, transverse frequencies. Stability away from Γ wasn't calculated. Intensities are areas, averaged over directions and for a mole of the formula as it's written. A relative one has the largest as 100. Brackets give the direction of the field that is absorbed. Only the main shares of the kinetic energy are given.", "The remaining notes are on the crystal's structure and ground state.", "The gap in r²SCAN is typically 20 to 30% too narrow, by our tests."], "values": {"infrared_active_lines": 20, "strongest_line_cm-1": 316, "its_intensity_km_per_mol": 2437, "total_intensity_km_per_mol": 7607, "highest_polar_longitudinal_frequency_cm-1": 736, "lines": [{"frequency_cm-1": 62, "symmetry": "E (⊥ c)", "relative_intensity": 0, "raman_active": true, "kinetic_energy": "Zn 55%, O 24%, Sc 16%"}, {"frequency_cm-1": 73, "symmetry": "E (⊥ c)", "relative_intensity": 0, "raman_active": true, "kinetic_energy": "Zn 42%, Sc 33%, O 26%"}, {"frequency_cm-1": 106, "symmetry": "E (⊥ c)", "relative_intensity": 0, "raman_active": true, "kinetic_energy": "Zn 87%"}, {"frequency_cm-1": 172, "symmetry": "A1 (∥ c)", "relative_intensity": 0, "raman_active": true, "kinetic_energy": "Zn 69%, O 17%"}, {"frequency_cm-1": 176, "symmetry": "A1 (∥ c)", "relative_intensity": 3, "raman_active": true, "kinetic_energy": "Zn 52%, O 29%"}, {"frequency_cm-1": 206, "symmetry": "E (⊥ c)", "relative_intensity": 1, "raman_active": true, "kinetic_energy": "Al 50%, Zn 26%, O 24%"}, {"frequency_cm-1": 273, "symmetry": "A1 (∥ c)", "relative_intensity": 11, "raman_active": true, "kinetic_energy": "Zn 59%, O 29%"}, {"frequency_cm-1": 305, "symmetry": "A1 (∥ c)", "relative_intensity": 3, "raman_active": true, "kinetic_energy": "Sc 46%, Zn 44%"}, {"frequency_cm-1": 316, "symmetry": "E (⊥ c)", "relative_intensity": 100, "raman_active": true, "kinetic_energy": "O 63%, Sc 37%"}, {"frequency_cm-1": 385, "symmetry": "E (⊥ c)", "relative_intensity": 0, "raman_active": true, "kinetic_energy": "O 99%"}, {"frequency_cm-1": 413, "symmetry": "E (⊥ c)", "relative_intensity": 28, "raman_active": true, "kinetic_energy": "O 84%, Zn 15%", "motion": "stretches Zn–O"}, {"frequency_cm-1": 450, "symmetry": "A1 (∥ c)", "relative_intensity": 72, "raman_active": true, "kinetic_energy": "O 63%, Al 26%", "motion": "stretches Zn–O"}, {"frequency_cm-1": 451, "symmetry": "E (⊥ c)", "relative_intensity": 0, "raman_active": true, "kinetic_energy": "O 89%", "motion": "stretches Zn–O"}, {"frequency_cm-1": 460, "symmetry": "E (⊥ c)", "relative_intensity": 47, "raman_active": true, "kinetic_energy": "O 84%", "motion": "stretches Zn–O"}, {"frequency_cm-1": 566, "symmetry": "A1 (∥ c)", "relative_intensity": 0, "raman_active": true, "kinetic_energy": "O 94%"}, {"frequency_cm-1": 597, "symmetry": "A1 (∥ c)", "relative_intensity": 3, "raman_active": true, "kinetic_energy": "O 95%", "motion": "stretches Al–O and Zn–O"}, {"frequency_cm-1": 608, "symmetry": "E (⊥ c)", "relative_intensity": 31, "raman_active": true, "kinetic_energy": "O 70%, Al 30%", "motion": "stretches Al–O"}, {"frequency_cm-1": 610, "symmetry": "A1 (∥ c)", "relative_intensity": 9, "raman_active": true, "kinetic_energy": "O 80%", "motion": "stretches Zn–O"}, {"frequency_cm-1": 661, "symmetry": "A1 (∥ c)", "relative_intensity": 0, "raman_active": true, "kinetic_energy": "O 95%", "motion": "stretches Zn–O"}, {"frequency_cm-1": 710, "symmetry": "A1 (∥ c)", "relative_intensity": 2, "raman_active": true, "kinetic_energy": "O 62%, Al 28%", "motion": "stretches Al–O"}]}, "structure": {"cell": {"a": 3.216, "c": 41.128}, "sites": [["Zn", "3a", 0, 0, 0], ["Zn", "3a", 0, 0, 0.1242], ["Zn", "3a", 0, 0, 0.5213], ["Sc", "3a", 0, 0, 0.2607], ["Al", "3a", 0, 0, 0.3954], ["O", "3a", 0, 0, 0.0621], ["O", "3a", 0, 0, 0.172], ["O", "3a", 0, 0, 0.3495], ["O", "3a", 0, 0, 0.4413], ["O", "3a", 0, 0, 0.5689], ["O", "3a", 0, 0, 0.9525]], "relaxed_in": "r²SCAN", "starting_structure": "a calculated one, made by putting other elements into a structure from the Materials Project or the Crystallography Open Database and relaxing it with the learned potential PET-OMat"}, "ground_state": {"method": "r²SCAN", "program": "dft", "energy_above_hull_meV_per_atom": 38, "magnetic_order": "none"}, "notes_on_the_results": {"notes": ["The Born charges, as means over directions and each element's atoms, are 2.10 for Zn, 3.67 for Sc, 2.97 for Al and −2.15 for O. A line's dipole needn't follow from the mean Born charges, since their principal values run from 2.56 to 4.22 for Sc."]}, "run_times": {"this_property": ["r²SCAN DFPT Γ-point phonons, permittivity and Born charges with their ground state (11 atoms, 169 k-points, further k-points of its own for the field's response): 50 s on 16 vCPUs (Intel Xeon)."]}}